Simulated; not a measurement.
{"title": "Ga(C₂H₅)₃(g) → Ga(C₂H₅)₂* + C₂H₅*, at an adatom and the nearest rest atom (bare Al and bare N) on AlN(000-1)-2×2 with Al adatoms", "sort": "dissociative adsorption", "process": "epitaxy on AlN from the vapour, or its doping, pretreatment or contamination", "equation": "Ga(C₂H₅)₃(g) → Ga(C₂H₅)₂* + C₂H₅*", "surface": "AlN(000-1)-2×2 with Al adatoms: the face that ends in N, with one adatom over a hollow and one rest atom in each 2×2 unit. It is clean. The site is an adatom and the nearest rest atom (Al and N), which are bare. In the equation, * marks a group on the surface.", "molecules": ["triethylgallium"], "series": [{"series": "dissociative adsorption, as the reaction changes (crystal: AlN; face: (000-1)-2×2 with metal adatoms; cover of the other sites: none; at an adatom and the nearest rest atom (bare Al and bare N))", "what_changes": "the reaction", "here": "Ga(C₂H₅)₃(g) → Ga(C₂H₅)₂* + C₂H₅*"}, {"series": "dissociative adsorption, as the crystal changes (reaction: Ga(C₂H₅)₃(g) → Ga(C₂H₅)₂* + C₂H₅*; face: (000-1)-2×2 with metal adatoms; cover of the other sites: none; site: an adatom and the nearest rest atom)", "what_changes": "the crystal", "here": "AlN, at an adatom and the nearest rest atom (bare Al and bare N)"}, {"series": "dissociative adsorption, as the face changes (reaction: Ga(C₂H₅)₃(g) → Ga(C₂H₅)₂* + C₂H₅*; crystal: AlN; cover of the other sites: none)", "what_changes": "the face", "here": "(000-1)-2×2 with metal adatoms, at an adatom and the nearest rest atom (bare Al and bare N)"}], "method": {"slab": "The slab has 8 atomic layers, and was built at the bulk's r²SCAN+rVV10 lattice constants. Its lowest two layers are held, as is the underside's ending of H on three dangling bonds in four and NH₃ on the fourth. The top's reconstruction and cover were chosen, and weren't tested against others. For this record DFT relaxed all but the 45 held atoms of the slab's 120 (Al₅₁N₅₁H₁₈), in a periodic cell of 10.75 by 10.75 Å at 120° (1.00 nm²) that is 27.5 Å high.", "dft": "Plane-wave PAW DFT in our DFT code, with a cutoff of 510 eV (around which the plane waves fade out), a 2×2 mesh of k-points shifted from Γ by 0.5 and 0.5 of a step, Gaussian smearing of 0.02 eV and a dipole correction. Each gas is one molecule in a box, at the same cutoff. Structures were converged on r²SCAN+rVV10's own forces, to 0.03 eV/Å unless a doubt says otherwise, by our optimiser, in which a learned potential only chooses the next point. Each energy is then a single point with a search for lower electronic states, magnetic ones included. The values in HSE06-D3(BJ), rev-vdW-DF2, RPBE and ωB97M-V are such single points on r²SCAN+rVV10's structures, and not those methods' own minima or saddles. RPBE has no dispersion term, so can put a state that dispersion binds, as it does a large adsorbed molecule, far too high.", "search": "Paths were searched with the potential PET-MAD (PET-MAD-S 1.6, learned from r²SCAN without spin), with D3(BJ) added. From 2 choices of reacting atoms it relaxed 134 poses with the bonds half made, tried to climb from 22 of them to saddles, and drove the bonds from 10 other starts, and found 7 paths, repeats included. The choices were of these sorts: Ga(C₂H₅)₂ goes to the Al adatom and C₂H₅ to the N rest atom; Ga(C₂H₅)₂ goes to the N rest atom and C₂H₅ to the Al adatom. 2 of the lowest paths were then tried in DFT. The record gives one that runs downhill from the gas if there is one, and otherwise the lowest, preferring those without side reactions. Each saddle has a negative curvature in DFT, and was followed down on both sides. A lower path, or another reaction altogether, may exist. Any barrier between the gas and the path's start wasn't searched for in DFT.", "zero_point_terms": "They are harmonic, from the vibrations of 15 atoms at and around the reacting bonds, with all the others held. Each is for r²SCAN+rVV10's own states, and needn't suit a method whose value is between others. None is given for a value whose free molecule isn't wholly among those atoms.", "warnings": "The optimiser's points go through the program's interface for dynamics, which can warn of a trajectory's energy whenever the search jumps to an unrelated structure. A real change of electronic state at a given structure shows against its single point, and is then listed as a doubt."}, "known_errors": ["This sort of step missed our check against measurements. Against 3 measured activation energies of hydrides' and HCl's sticking on Si(001) and Ge(001), with zero-point terms added and the lowest of our mechanisms for each, r²SCAN+rVV10 was off by 0.33 eV on average (98% of their mean size), and too low in each. On the same structures the error was 0.26 eV (77%) in HSE06-D3(BJ), 0.21 eV (62%) in rev-vdW-DF2, 0.19 eV (57%) in RPBE. An apparent activation energy of sticking is only a rough measure of the saddle's energy from the gas.", "In 94 random steps of this kind, a second search with two to four times the tries found a path more than 0.1 eV lower, or one with no barrier, in 6, where barriers averaged 1.0 eV. Six slower ones hadn't ended, and neither search can find a mechanism that wasn't among its routes.", "On our structures, mostly of non-metals, VASP's single points repeated 133 of r²SCAN+rVV10's barriers to 0.008 eV on average (1% of their mean size), and 159 reaction energies to 0.012 eV (1%). A finer k-mesh moved such values by under 0.01 eV on average (under 1%), and by 0.17 eV at most.", "Energies are electronic ones, extrapolated to no smearing, with no zero-point, thermal or entropy terms and no spin–orbit coupling. They hold for this slab and coverage, and the slab's size wasn't varied for this case."], "reacting_bonds": {"site_and_mechanism": "Ga(C₂H₅)₂ goes to the N rest atom and C₂H₅ to the Al adatom", "bonds_to_form": ["Ga121–N4", "C122–Al119"], "bonds_to_break": ["Ga121–C122"]}, "outcome": "One saddle was found on the path.", "values": [{"quantity": "barrier", "definition": "The energy of the saddle less that of the path's start.", "eV": {"r²SCAN+rVV10": 0.06, "HSE06-D3(BJ)": 0.05, "rev-vdW-DF2": 0.06, "RPBE": 0.06, "ωB97M-V": 0.08}, "agreement": "The slab's 4 methods with dispersion span 0.03 eV.", "zero_point_term_to_add_eV": {"r²SCAN+rVV10": -0.02}}, {"quantity": "saddle's energy from the gas", "definition": "The energy of the saddle less that of the reactants apart. It's negative where the saddle lies below the gas's level.", "eV": {"r²SCAN+rVV10": -2.96, "HSE06-D3(BJ)": -3.33, "rev-vdW-DF2": -2.47, "RPBE": -1.13, "ωB97M-V": -3.05}, "agreement": "The slab's 4 methods with dispersion agree on the sign, and span 0.86 eV, or 29% of r²SCAN+rVV10's value. RPBE, without dispersion, has the same sign as r²SCAN+rVV10."}, {"quantity": "reverse barrier", "definition": "The energy of the saddle less that of the path's end.", "eV": {"r²SCAN+rVV10": 0.97, "HSE06-D3(BJ)": 1.03, "rev-vdW-DF2": 1.03, "RPBE": 1.22, "ωB97M-V": 1.13}, "agreement": "The slab's 4 methods with dispersion span 0.16 eV, or 16% of r²SCAN+rVV10's value.", "zero_point_term_to_add_eV": {"r²SCAN+rVV10": -0.03}}, {"quantity": "adsorption energy", "definition": "The energy of the path's start less that of the reactants apart. It's negative where the gas binds, before it reacts. Only places near the reacting sites were searched.", "eV": {"r²SCAN+rVV10": -3.02, "HSE06-D3(BJ)": -3.39, "rev-vdW-DF2": -2.52, "RPBE": -1.18, "ωB97M-V": -3.13}, "agreement": "The slab's 4 methods with dispersion agree on the sign, and span 0.87 eV, or 29% of r²SCAN+rVV10's value. RPBE, without dispersion, has the same sign as r²SCAN+rVV10."}, {"quantity": "reaction energy", "definition": "The energy of the path's end less that of the reactants apart. It's negative where the step releases energy. The product is the minimum in which this path ends, and may not be the lowest.", "eV": {"r²SCAN+rVV10": -3.93, "HSE06-D3(BJ)": -4.36, "rev-vdW-DF2": -3.5, "RPBE": -2.34, "ωB97M-V": -4.18}, "agreement": "The slab's 4 methods with dispersion agree on the sign, and span 0.86 eV, or 22% of r²SCAN+rVV10's value. RPBE, without dispersion, has the same sign as r²SCAN+rVV10."}], "rate_constants": {"about": "log₁₀ of rates in s⁻¹ over one saddle at one site, by harmonic transition-state theory. Each takes its method's energies, and r²SCAN+rVV10's quantum vibrations of the atoms that the zero-point terms cover, with those under 50 cm⁻¹ raised to that. The spread is that of the methods with dispersion. It isn't the whole error, since tunnelling, other paths, anharmonic motion and the other atoms' entropy are left out. None is given where a barrier is too low for the theory, or from a molecule that the method binds by under 3kT. They haven't been checked against measurements, and aren't rates of growth or etching.", "tables": [{"of": "Backwards from the path's end over the saddle.", "rates": [{"celsius": 1100, "log10_per_second": {"r²SCAN+rVV10": 9.4, "HSE06-D3(BJ)": 9.2, "rev-vdW-DF2": 9.2, "RPBE": 8.5, "ωB97M-V": 8.8}, "spread_in_decades": 0.6}, {"celsius": 1350, "log10_per_second": {"r²SCAN+rVV10": 10.0, "HSE06-D3(BJ)": 9.8, "rev-vdW-DF2": 9.8, "RPBE": 9.2, "ωB97M-V": 9.5}, "spread_in_decades": 0.5}, {"celsius": 1600, "log10_per_second": {"r²SCAN+rVV10": 10.4, "HSE06-D3(BJ)": 10.2, "rev-vdW-DF2": 10.2, "RPBE": 9.7, "ωB97M-V": 9.9}, "spread_in_decades": 0.5}]}]}, "states": {"about": "All of these are r²SCAN+rVV10's, unless a key names another method. An atom's number is its place in the cell, and a bonded neighbour is any atom within about 1.3 times the sum of the covalent radii, which at a saddle can be a mere contact. Energies count from the surface before the step, with any arriving gas far away. An imaginary wavenumber is from DFT's curvature along a direction that the optimiser's model gave, so its size is a lower limit. Stiff vibrations are the harmonic ones above 1300 cm⁻¹, of the atoms around the reacting bonds alone. A slab's gap and edges are those of the whole thin slab at its k-points, surface states and underside included, so they aren't the material's own. Those points omit Γ, so they can overstate even the slab's gap, and serve only to compare states. Where a molecule has no bound empty level, its LUMO is a state of its box. The dipole is the whole cell's, and is positive where its positive end is on top.", "in_order": [{"state": "the surface before the step", "is": "a minimum", "bonded_neighbours_Å": {"N4": "Al16 1.78, Al18 1.78, Al13 1.78", "Al119": "N10 1.86, N5 1.86, N8 1.86"}, "bader_charges_e": {"N4": -2.45, "Al119": 2.3}, "gap_eV": {"r²SCAN+rVV10": 1.77, "HSE06-D3(BJ)": 2.37}, "band_edges_from_the_vacuum_eV": {"r²SCAN+rVV10": {"highest_filled": -4.38, "lowest_empty": -2.61}, "HSE06-D3(BJ)": {"highest_filled": -4.71, "lowest_empty": -2.34}}, "dipole_e_Å": 0.97}, {"state": "the arriving gas", "is": "a molecule of GaC₆H₁₅", "lengths_Å": {"Ga121–C122": 1.97}, "stiff_vibrations_per_cm": [1448, 3007, 3053], "bonded_neighbours_Å": {"Ga121": "C129 1.97, C122 1.97, C136 1.97", "C122": "H127 1.09, H128 1.10, C123 1.53, Ga121 1.97"}, "bader_charges_e": {"Ga121": 1.27, "C122": -0.36}, "homo_lumo_gap_eV": {"r²SCAN+rVV10": 4.66, "HSE06-D3(BJ)": 5.38}}, {"state": "the path's start", "is": "a minimum", "energy_eV": -3.02, "lengths_Å": {"Ga121–N4": 2.0, "C122–Al119": 2.48, "Ga121–C122": 2.08}, "stiff_vibrations_per_cm": [1524, 2888, 2975], "bonded_neighbours_Å": {"N4": "Al13 1.86, Al16 1.87, Al18 1.87, Ga121 2.00", "Al119": "N8 1.89, N10 1.89, N5 1.89, C122 2.48", "Ga121": "N4 2.00, C136 2.05, C122 2.08, C129 2.11", "C122": "H128 1.10, H127 1.10, C123 1.53, Ga121 2.08, Al119 2.48"}, "bader_charges_e": {"N4": -2.3, "Al119": 2.4, "Ga121": 1.41, "C122": -0.45, "sum over the atoms from the gas": -0.29}, "gap_eV": {"r²SCAN+rVV10": 2.69, "HSE06-D3(BJ)": 3.34}, "dipole_e_Å": 1.22, "other_bonds_since_the_reactants": "Al118–C129, Al118–H134, Al120–C137 and Al120–H138 formed"}, {"state": "the saddle", "is": "a saddle", "energy_eV": -2.96, "lengths_Å": {"Ga121–N4": 1.98, "C122–Al119": 2.26, "Ga121–C122": 2.21}, "angles_deg": {"C122–Ga121–N4": 106, "Ga121–C122–Al119": 113}, "imaginary_wavenumber_per_cm": 305, "stiff_vibrations_per_cm": [1467, 2987, 3118], "bonded_neighbours_Å": {"N4": "Al13 1.87, Al16 1.87, Al18 1.88, Ga121 1.98", "Al119": "N10 1.91, N5 1.92, N8 1.92, C122 2.26", "Ga121": "N4 1.98, C136 2.04, C129 2.08, C122 2.21", "C122": "H127 1.09, H128 1.09, C123 1.52, Ga121 2.21, Al119 2.26"}, "bader_charges_e": {"N4": -2.29, "Al119": 2.4, "Ga121": 1.41, "C122": -0.69, "sum over the atoms from the gas": -0.28}, "gap_eV": {"r²SCAN+rVV10": 2.75, "HSE06-D3(BJ)": 3.4}, "dipole_e_Å": 1.25, "other_bonds_since_the_reactants": "Al118–C129, Al118–H134, Al120–C137 and Al120–H138 formed"}, {"state": "the path's end", "is": "a minimum", "energy_eV": -3.93, "lengths_Å": {"Ga121–N4": 1.88, "C122–Al119": 1.96, "Ga121–C122": 4.0}, "stiff_vibrations_per_cm": [1429, 2945, 3016], "bonded_neighbours_Å": {"N4": "Al16 1.87, Al13 1.87, Al18 1.90, Ga121 1.88", "Al119": "N10 1.95, N5 1.98, N8 1.99, C122 1.96", "Ga121": "N4 1.88, C136 2.00, C129 2.02", "C122": "H128 1.10, H127 1.10, C123 1.54, Al119 1.96"}, "bader_charges_e": {"N4": -2.24, "Al119": 2.44, "Ga121": 1.4, "C122": -0.65, "sum over the atoms from the gas": -0.33}, "gap_eV": {"r²SCAN+rVV10": 2.39, "HSE06-D3(BJ)": 3.07}, "dipole_e_Å": 1.15, "other_bonds_since_the_reactants": "Al120–C137 formed"}]}, "structures": {"about": "Positions in Å of the reacting groups and the atoms that hold them, with the vacuum along +z. The slab is periodic in its plane, so two bonded atoms may be printed a cell apart. The minima and saddles are r²SCAN+rVV10's.", "the path's start": "N4 4.49 1.55 16.41; N5 1.86 3.20 16.39; N8 4.36 4.64 16.41; N10 1.87 6.08 16.47; Al13 3.63 0.07 15.68; Al16 6.20 1.55 15.65; Al18 3.63 3.03 15.66; Al118 8.03 1.57 17.31; Al119 2.71 4.61 17.32; Al120 2.68 -1.55 17.29; Ga121 4.57 1.56 18.41; C122 3.47 3.16 19.17; C123 3.18 3.15 20.67; H124 4.10 3.16 21.25; H125 2.58 4.01 21.00; H126 2.63 2.25 20.95; H127 4.07 4.04 18.88; H128 2.52 3.05 18.62; C129 6.53 1.76 19.15; C130 6.73 1.90 20.66; H131 6.31 2.84 21.01; H132 6.23 1.10 21.20; H133 7.78 1.89 20.96; H134 6.95 0.79 18.81; H135 6.92 2.65 18.64; C136 4.15 -0.11 19.51; C137 2.91 -1.03 19.50; H138 3.16 -2.05 19.14; H139 2.53 -1.28 20.49; H140 2.02 -0.60 19.00; H141 5.04 -0.74 19.37; H142 4.23 0.31 20.51", "the saddle": "N4 4.49 1.56 16.41; N5 1.86 3.19 16.39; N8 4.37 4.64 16.39; N10 1.87 6.07 16.48; Al13 3.62 0.07 15.68; Al16 6.20 1.55 15.65; Al18 3.62 3.05 15.65; Al118 8.03 1.57 17.31; Al119 2.71 4.61 17.37; Al120 2.68 -1.55 17.28; Ga121 4.58 1.53 18.39; C122 3.45 3.30 19.07; C123 3.26 3.54 20.55; H124 4.01 4.23 20.94; H125 2.28 3.96 20.79; H126 3.36 2.62 21.14; H127 4.23 3.87 18.55; H128 2.61 2.87 18.51; C129 6.49 1.78 19.18; C130 6.60 1.92 20.69; H131 6.03 2.78 21.04; H132 6.20 1.04 21.20; H133 7.63 2.05 21.04; H134 6.98 0.84 18.87; H135 6.90 2.68 18.69; C136 4.02 0.00 19.61; C137 2.88 -1.02 19.52; H138 3.24 -1.99 19.10; H139 2.50 -1.36 20.48; H140 1.97 -0.63 19.01; H141 4.95 -0.56 19.73; H142 3.89 0.54 20.55", "the path's end": "N4 4.48 1.54 16.33; N5 1.86 3.19 16.45; N8 4.37 4.64 16.43; N10 1.86 6.10 16.44; Al13 3.59 0.05 15.63; Al16 6.22 1.56 15.62; Al18 3.59 3.09 15.69; Al118 8.05 1.56 17.27; Al119 2.68 4.67 17.49; Al120 2.66 -1.54 17.28; Ga121 4.59 1.22 18.18; C122 2.90 4.62 19.44; C123 3.80 5.77 19.94; H124 4.78 5.74 19.46; H125 3.36 6.74 19.69; H126 3.96 5.74 21.03; H127 3.35 3.66 19.73; H128 1.93 4.64 19.95; C129 6.28 1.56 19.22; C130 6.12 1.70 20.74; H131 5.46 2.53 20.98; H132 5.69 0.80 21.17; H133 7.08 1.88 21.23; H134 6.92 0.68 19.00; H135 6.70 2.48 18.80; C136 3.06 0.67 19.35; C137 2.68 -0.81 19.50; H138 3.47 -1.53 19.20; H139 2.48 -1.11 20.54; H140 1.70 -1.03 19.02; H141 3.33 1.06 20.34; H142 2.20 1.24 19.00"}, "run_times": ["relaxations with the learned potential PET-MAD and D3(BJ) (120 atoms): 26 s on 8 vCPUs (Intel Xeon).", "search for the step's paths with the learned potential PET-MAD and D3(BJ) (142 atoms): 6,184 s on 16 vCPUs (AMD EPYC).", "r²SCAN+rVV10 relaxation in our DFT code, with the learned potential PET-MAD choosing the steps, 4 runs (120 to 142 atoms): 33 to 74 s each on 16 vCPUs (AMD EPYC).", "r²SCAN+rVV10 single point in our DFT code, with a search for lower electronic states, 7 runs (120 to 142 atoms): 56 to 96 s each on 16 vCPUs (AMD EPYC).", "r²SCAN+rVV10 relaxation of a molecule in our DFT code, with the learned potential PET-MAD choosing the steps (22 atoms): 70 s on 8 vCPUs (AMD EPYC).", "r²SCAN+rVV10 single point of a molecule in our DFT code, with a search for lower electronic states (22 atoms): 33 s on 8 vCPUs (AMD EPYC).", "r²SCAN+rVV10 search for saddles and their ends in our DFT code, with the learned potential PET-MAD choosing the steps (142 atoms): 792 s on 16 vCPUs (AMD EPYC).", "rev-vdW-DF2 single point of a molecule in our DFT code, with a search for lower electronic states (22 atoms): 21 s on 8 vCPUs (AMD EPYC).", "RPBE single point of a molecule in our DFT code, with a search for lower electronic states (22 atoms): 14 s on 8 vCPUs (AMD EPYC).", "HSE06-D3(BJ) single point of a molecule in our DFT code, with a search for lower electronic states (22 atoms): 16 s on one H200.", "ωB97M-V single point of a molecule in our DFT code, with a search for lower electronic states (22 atoms): 17 s on one H200.", "rev-vdW-DF2 single point in our DFT code, with a search for lower electronic states (120 atoms): 41 s on 16 vCPUs (AMD EPYC).", "RPBE single point in our DFT code, with a search for lower electronic states (120 atoms): 44 s on 16 vCPUs (AMD EPYC).", "HSE06-D3(BJ) single point in our DFT code, with a search for lower electronic states (120 atoms): 15 s on one H200.", "ωB97M-V single point in our DFT code, with a search for lower electronic states (120 atoms): 41 s on one H200.", "rev-vdW-DF2 single points on 3 structures in our DFT code, with a search for lower electronic states (142 atoms): 140 s on 16 vCPUs (AMD EPYC).", "RPBE single points on 3 structures in our DFT code, with a search for lower electronic states (142 atoms): 109 s on 16 vCPUs (AMD EPYC).", "HSE06-D3(BJ) single points on 3 structures in our DFT code, with a search for lower electronic states (142 atoms): 58 s on one H200.", "ωB97M-V single points on 3 structures in our DFT code, with a search for lower electronic states (142 atoms): 120 s on one H200.", "r²SCAN+rVV10 force constants by finite differences in our DFT code, 4 runs (120 to 142 atoms): 282 to 712 s each on 16 vCPUs (AMD EPYC).", "r²SCAN+rVV10 force constants by finite differences in our DFT code (22 atoms): 236 s on 8 vCPUs (AMD EPYC)."]}